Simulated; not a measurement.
{"formula": "CdBe2Se3", "space_group": "Fdd2", "property": "refractive index and optical absorption", "method": {"name": "r²SCAN by independent particles, moved to HSE06's gap, without excitons, local fields, phonons or spin–orbit coupling", "program": "dft", "known_error": "In our tests on 54 crystals with direct gaps over 1.2 eV, it missed the refractive index measured below the gap by 3% on average, while Abbe numbers were about a quarter too high, and absorption near the edge was often only half the measured."}, "notes": ["The onsets share the error of HSE06's gap. In our tests on 150 semiconductors to which it gave 1 to 4 eV, HSE06 missed the measured gap by 0.3 eV on average, and was up to about 1 eV too narrow in ionic ones.", "The remaining notes are on the crystal's structure and ground state.", "The gap in r²SCAN is typically 20 to 30% too narrow, by our tests."], "caution": "Some of these results are doubtful; see the notes after them.", "values": {"refractive_index_at_long_wavelengths": 2.42, "electronic_permittivity": 5.85, "refractive_index_at_589_nm": 2.54, "refractive_index_at_589_nm_by_polarisation": {"along a": 2.56, "along b": 2.54, "along c": 2.5}, "birefringence_at_long_wavelengths": 0.045, "birefringence_at_589_nm": 0.056, "abbe_number": 17, "onset_of_direct_absorption_at_1_per_μm_eV": 3.42, "onset_above_band_gap_eV": 0.07, "onset_of_direct_absorption_at_10_per_μm_eV": 4.18, "direct_absorption_at_589_nm_per_μm": 0, "efficiency_of_an_ideal_solar_cell_0.5_μm_thick_by_direct_absorption_percent": 1.6}, "structure": {"cell": {"a": 7.817, "b": 23.376, "c": 10.769}, "sites": [["Cd", "16b", 0.0056, 0.172, 0], ["Be", "8a", 0, 0, 0.0007], ["Be", "8a", 0, 0, 0.4989], ["Be", "16b", 0.0016, 0.1649, 0.4972], ["Se", "16b", 0.0033, 0.2635, 0.1389], ["Se", "16b", 0.0268, 0.4243, 0.6218], ["Se", "16b", 0.0283, 0.082, 0.6102]], "relaxed_in": "r²SCAN", "starting_structure": "a calculated one from the Alexandria database"}, "ground_state": {"method": "r²SCAN", "program": "dft", "energy_above_hull_meV_per_atom": 52, "magnetic_order": "none"}, "notes_on_the_results": {"notes": ["Every transition is moved up by 0.43 eV, which makes the least direct gap 3.34 eV, as in HSE06. That is also its band gap.", "The transition across r²SCAN's least direct gap, at Γ, is allowed: its Kane energy 2|p|²/m is 4.34 eV, as a mean over polarisations (13 along a, 0.00 along b and 0.00 along c). Another strong transition lies only 0.10 eV higher, and isn't counted.", "Some polarisation reaches 1 per μm at 3.36 eV, and at 3.50 eV all of them do, a spread of 0.13 eV. By axis, it is first reached at 3.36 eV along a, 3.50 eV along b and 3.43 eV along c.", "Up to 10 eV, the mean ε₂, smoothed, has a peak of 13 at 6.8 eV.", "Spin–orbit coupling, which is left out, narrows the band gap by 0.10 eV, and may move the onsets by as much."]}, "run_times": {"this_property": ["HSE06 single point with band energies (24 atoms, 25 k-points, bands at 4 k-points): 94 s on 16 vCPUs (AMD EPYC).", "r²SCAN single point with independent-particle optics, 2 runs (24 atoms, 48 k-points): 84 s (1 k-point for the optics, 44 empty bands) and 29 min (94 empty bands) on 4 vCPUs (AMD EPYC).", "Together these used 2.4 vCPU-hours."]}}